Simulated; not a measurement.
{"formula": "PrZnSbO", "space_group": "P4/nmm", "property": "lattice thermal conductivity", "of": {"temperature_K": 300}, "method": {"name": "the phonons' Boltzmann equation with three-phonon, four-phonon and isotope scattering, and wave-like tunnelling between branches, on forces from r²SCAN", "program": "Our DFT code, phono3py 4.13 and FourPhonon 1.3, with our own scripts for the force constants", "known_error": "In our test of r²SCAN near 300 K on 44 crystals that are bonded in three dimensions, it lay typically 13% above single crystals' measured values and 50% above polycrystals', and one in ten was off by a factor of 2."}, "notes": ["The crystal is taken as perfectly ordered, and any mixing of its elements on one kind of site, as in a solid solution, would usually lower the conductivity, and greatly if their masses differ widely.", "The conductivity is a mean over directions, for the perfect lattice as it is at 0 K, whether or not that survives to this temperature.", "The force constants were fitted to the forces in 90 randomly displaced supercells, with Born charges found by perturbation theory in our DFT code with r²SCAN.", "The strongest bonds set the cubic forces' share, which says little of a loosely held atom.", "The carriers' medians are weighted by the heat that each mode carries, and that of the free path needn't be the product of the other two. These medians follow whichever modes still carry the heat, so more scattering can raise them.", "The carriers' speed along a direction is only its part that way, and the figures that name no direction are of the mean.", "Branches are counted from the lowest at each wavevector.", "The phonons' mesh has 1,183 wavevectors, and a listed mode's share of the heat is that of all its equivalent wavevectors together. The modes nearest Γ also stand for the longer waves that the mesh misses, so their shares, and those of the lowest frequencies, depend on the mesh.", "Tunnelling between branches is in the conductivity, and is left out of the shares of the heat and of the medians.", "The 4f levels of Pr, which scatter phonons and hold heat in a real crystal, are left out.", "Wavevectors q are in the reciprocal axes of the conventional cell.", "Our tests of these vibrations against measurement had no crystal with a partly filled 4f shell in the core.", "The values leave out spin–orbit coupling.", "The remaining notes are on the crystal's structure and ground state.", "Pr is calculated as trivalent, with its 4f electrons held in the core, so their moment and levels are left out. Its PAW file is pslibrary's, regenerated with an added f projector that was set by agreement with VASP.", "Pr's filled 4f level can really lie above the anions' bands, and narrow the gap greatly.", "The ground state's band edges weren't searched for again with spin–orbit coupling, so its gap with that may be too wide. The ground state's two gaps alone don't show whether spin–orbit coupling has inverted the bands.", "With spin–orbit coupling a gap in r²SCAN is usually too narrow, unless the bands are inverted, so it needn't be nearer the real one than the gap without.", "The ground state's values with spin–orbit coupling are our DFT code's without it, plus the changes that VASP finds in r²SCAN, since our DFT code can't add it with our PAW files that hold 4f electrons in the core."], "caution": "The crystal's structure or ground state is in some doubt; see the notes after the results.", "values": {"conductivity_W_per_m_K": 3.6, "conductivity_by_axis_W_per_m_K": {"a": 4.4, "b": 4.4, "c": 1.9}, "isotopically_pure_conductivity_W_per_m_K": 3.6, "conductivity_in_100_nm_grains_W_per_m_K": 2.6, "conductivity_by_axis_within_one_100_nm_grain_W_per_m_K": {"a": 3.4, "b": 3.4, "c": 1.1}, "frequency_below_which_heat_is_carried_in_100_nm_grains_cm-1": {"50%": 67, "90%": 359}, "percent_of_heat_by_the_lowest_three_branches_in_100_nm_grains": 41, "lattice_thermal_diffusivity_mm2_per_s": 2.0, "isochoric_heat_capacity_MJ_per_m3_K": 1.8, "heat_carriers": {"median_free_path_nm": 13, "median_speed_km_per_s": 2.0, "median_lifetime_ps": 7.3, "percent_of_heat_capacity_that_carries_half_the_heat": 2.9}, "heat_carriers_along_the_best_direction": {"median_speed_km_per_s": 1.7, "median_lifetime_ps": 5.9, "percent_of_heat_capacity_that_carries_half_the_heat": 2.5}, "heat_carriers_along_the_worst_direction": {"median_speed_km_per_s": 1.4, "median_lifetime_ps": 29, "percent_of_heat_capacity_that_carries_half_the_heat": 0.17}, "frequency_below_which_heat_is_carried_cm-1": {"50%": 52, "90%": 343}, "percent_of_heat_by_frequency_cm-1": {"0 to 50": 49, "50 to 100": 30, "100 to 150": 4, "150 to 200": 3, "200 to 250": 0, "250 to 300": 0, "300 to 350": 6, "350 to 400": 5, "over 400": 4}, "percent_of_heat_by_branch": {"1": 12, "2": 20, "3": 22, "4": 7, "5": 8, "6": 4, "7 to 24": 27}, "modes_that_carry_the_most_heat": [{"branch": 3, "at": "q = (1/13, 0, 0)", "equivalent_wavevectors": 4, "frequency_cm-1": 29, "speed_km_per_s": 4.5, "lifetime_ps": 68, "percent_of_heat": 6.8}, {"branch": 2, "at": "q = (1/13, 0, 1/7)", "equivalent_wavevectors": 8, "frequency_cm-1": 17, "speed_km_per_s": 2.2, "lifetime_ps": 87, "percent_of_heat": 3.2}, {"branch": 3, "at": "q = (0, 0, 1/7)", "equivalent_wavevectors": 2, "frequency_cm-1": 18, "speed_km_per_s": 3.6, "lifetime_ps": 130, "percent_of_heat": 3.1}, {"branch": 3, "at": "q = (1/13, 0, 1/7)", "equivalent_wavevectors": 8, "frequency_cm-1": 31, "speed_km_per_s": 4.2, "lifetime_ps": 19, "percent_of_heat": 2.6}, {"branch": 2, "at": "q = (1/13, 1/13, 1/7)", "equivalent_wavevectors": 8, "frequency_cm-1": 26, "speed_km_per_s": 2.6, "lifetime_ps": 45, "percent_of_heat": 2.1}, {"branch": 2, "at": "q = (1/13, 1/13, 0)", "equivalent_wavevectors": 4, "frequency_cm-1": 25, "speed_km_per_s": 2.7, "lifetime_ps": 72, "percent_of_heat": 2.1}, {"branch": 2, "at": "q = (1/13, 0, 0)", "equivalent_wavevectors": 4, "frequency_cm-1": 13, "speed_km_per_s": 1.9, "lifetime_ps": 97, "percent_of_heat": 1.7}, {"branch": 2, "at": "q = (1/13, 0, 2/7)", "equivalent_wavevectors": 8, "frequency_cm-1": 25, "speed_km_per_s": 2.1, "lifetime_ps": 51, "percent_of_heat": 1.4}], "heat_capacity_weighted_anharmonic_linewidth_percent_of_frequency": 2.4, "cubic_forces_at_classical_thermal_displacements_percent_of_harmonic": 20, "four_phonon_percent_of_heat_carrying_phonons_scattering": 13, "tunnelling_percent_of_conductivity": 3}, "structure": {"origin_choice": 2, "cell": {"a": 4.198, "c": 9.61}, "sites": [["Pr", "2c", 0.25, 0.25, 0.3811], ["Zn", "2a", 0.75, 0.25, 0], ["Sb", "2c", 0.25, 0.25, 0.821], ["O", "2b", 0.75, 0.25, 0.5]], "relaxed_in": "r²SCAN", "starting_structure": "a calculated one from the Materials Project"}, "ground_state": {"method": "r²SCAN", "program": "our DFT code", "energy_above_hull_meV_per_atom": 0, "magnetic_order_without_4f_moments": "none"}, "notes_on_the_results": {"notes": ["The conductivity would be 15% higher without four-phonon scattering, and 2% lower in the relaxation-time approximation.", "Our own correction for the longest sound waves, which phono3py's mesh samples poorly, gives 10% of the conductivity.", "The grains' walls are taken to scatter every phonon. The conductivity in grains includes 0.13 W/(m K) of tunnelling, which was calculated again with the walls' scattering added to the modes' widths. The values by axis within one grain include tunnelling.", "Tunnelling isn't calculated again for the mean values without four-phonon scattering and with one isotope of each element, but is held at 0.12 W/(m K).", "By the fitted force constants, the lowest optical mode at Γ is 53 cm⁻¹, moving the atoms mostly perpendicular to c, with 69% of its kinetic energy on Sb and 28% on Zn; and the lowest mode of the waves that double the cell, at Z, is 20 cm⁻¹, moving the atoms mostly perpendicular to c, with 60% of its kinetic energy on Pr and 27% on Sb. Under 40 cm⁻¹ the fit can be off by tens of cm⁻¹, and can hide a weak instability. A mode can be low because its atoms are heavy, so these shares needn't show which atom is held most loosely.", "A separate calculation of its harmonic spectrum, by frozen waves, found no imaginary mode at its own wavevectors.", "The remaining notes are on the crystal's structure and ground state.", "Without spin–orbit coupling, a narrow gap in r²SCAN of a compound of Sb, Te, Hg or Tl can be too wide as well as too narrow."]}, "run_times": {"this_property": ["Drawing of randomly displaced supercells: 1 s on 4 vCPUs (AMD EPYC).", "Our DFT code, r²SCAN single point, 33 runs: from 26 s (24 atoms, 36 k-points) to 5.3 min (40 atoms, 3×3×3 k-mesh) on 4 vCPUs, summing to 71 min.", "Our DFT code, r²SCAN single point, 51 runs: from 10 s (24 atoms, 36 k-points) to 1.7 min (40 atoms, 36 k-points) on 16 vCPUs, summing to 22 min.", "Our DFT code, r²SCAN single point, 10 runs (40 atoms): from 4 s (30 k-points) to 4 s (36 k-points) on one H100 GPU, summing to 37 s.", "Our DFT code, r²SCAN DFPT permittivity and Born charges with their ground state (8 atoms, 256 k-points, 1,024-point k-mesh for the field's response in a reduced basis, 2,048-point k-mesh for the sum of the electric susceptibility): 2.9 min on 4 vCPUs (AMD EPYC 9R45).", "phono3py and FourPhonon, phonon Boltzmann transport with three-phonon scattering and randomly sampled four-phonon processes, after a fit of force constants to given forces (8 atoms, 1,183 three-phonon q-points): 3.9 min on 16 vCPUs (AMD EPYC).", "Together these used 12 vCPU-hours and 37 s of an H100."]}}